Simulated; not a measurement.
{"formula": "Y2Rh2O7", "space_group": "Fd-3m", "property": "magnetic moments under pressure", "method": {"name": "r²SCAN, from cells of slightly less and more volume with the shape and atoms relaxed, at 0 K", "program": "dft", "known_error": "In our tests of r²SCAN on three strongly magnetic metals, the net moment's fall with pressure was within 12% of the measured one in two of them, but three times too small in YFe₂, and in 29 crystals whose d ln m/d ln V was 1 or more, another meta-GGA found no magnetic order in half, and typically differed by a factor of two in the rest."}, "notes": ["The remaining notes are on the crystal's structure and ground state.", "Without a U, r²SCAN can turn an insulating oxide or halide with moments into a metal.", "r²SCAN can give a metal moments that are too large, or that the real one lacks, and can choose the wrong order."], "caution": "The crystal's structure or ground state is in some doubt; see the notes after the results.", "structure": {"origin_choice": 2, "cell": {"a": 10.116}, "sites": [["Y", "16c", 0, 0, 0], ["Rh", "16d", 0.5, 0.5, 0.5], ["O", "8a", 0.125, 0.125, 0.125], ["O", "48f", 0.4145, 0.125, 0.125]], "relaxed_in": "r²SCAN", "starting_structure": "a calculated one from the Alexandria database"}, "values": {"log_moment_slope_with_log_volume": 0.04, "hydrostatic_bulk_modulus_GPa": 209}, "ground_state": {"method": "r²SCAN", "program": "dft", "energy_above_hull_meV_per_atom": 0, "magnetic_order": "ferromagnetic"}, "notes_on_the_results": {"notes": ["With 2% less and more volume (steps of 0.02 in ln V), and the shape and atoms relaxed, in the same magnetic order, the pressure changes by +4.36 and −4.00 GPa, which is a bulk modulus of 209 GPa.", "The integral of the spin density's size, which is 0.19 μB per atom, changes by −0.08% when squeezed and by +0.08% when stretched, so d ln m/d ln V is 0.04. The net moment doesn't change.", "The remaining notes are on the crystal's structure and ground state.", "The Rh ions lie on a symmetry axis and, by a rough count from the net moment, may have their d level partly filled, and no run started from a Jahn–Teller distortion that alternates from ion to ion. So r²SCAN could have missed a gap that needs such a distortion, or an order of the orbitals or charges.", "The ground state leaves out spin–orbit coupling, which is strong on Rh, and can change or remove the moments, and with them the order and any gap."]}, "run_times": {"this_property": ["r²SCAN relaxation in a fixed cell, 3 runs (22 atoms, 7×7×7 k-mesh, spin-polarised): from 10 s (1 step) to 20 s (3 steps) on 16 vCPUs (AMD EPYC), summing to 46 s."]}}